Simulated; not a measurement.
{"formula": "V2CoPt3", "space_group": "Cmmm", "property": "magnetocrystalline anisotropy and orbital moments", "method": {"name": "r²SCAN with spin–orbit coupling, in the projected form, by second variation, summed by tetrahedra", "program": "dft", "known_error": "On 20 ferromagnetic metals in our tests, given their measured structures and orders, it had the measured easy direction for 16 and the anisotropy constant within a factor of two for 10, but another order can reverse its sign. r²SCAN has no unique form for spins that can tilt. On 60 random magnets with small cells, in the DFT code but with smearing, older PAW data and coarser k-meshes, the spin–orbit part in its multicollinear form, which we trust less, differed from the projected form's by a median of 21%, and had the other sign for 6. In the projected form, second variation came within 10% of self-consistent runs for 56 of the 58 of those that had both."}, "notes": ["In the calculated order, spins are opposed in all of the Co–V pairs at 2.68 Å and in all of the V–V pairs at 2.77 Å. The real crystal's pattern can be another.", "With so heavy an element, second variation can be a third off a self-consistent result.", "The anisotropy is for 0 K, and includes the dipolar energy. We haven't tested the orbital moments against measurements.", "An element's sites are numbered as they come in the structure.", "The remaining notes are on the crystal's structure and ground state.", "r²SCAN puts the magnetic metals Cr, Fe and Co too low in energy beside many of their compounds, so one that has been made can seem unstable, most of all where that element is among its competing phases.", "r²SCAN can give a metal moments that are too large, or that the real one lacks, and can choose the wrong order.", "r²SCAN's large moments on V made several metals' volumes over 5% too large in our tests."], "structure": {"cell": {"a": 3.833, "b": 11.501, "c": 3.812}, "sites": [["V", "4i", 0, 0.3367, 0], ["Co", "2a", 0, 0, 0], ["Pt", "2c", 0.5, 0, 0.5], ["Pt", "4j", 0, 0.1658, 0.5]], "relaxed_in": "r²SCAN", "starting_structure": "a calculated one from the Alexandria database"}, "values": {"anisotropy_constant_MJ_per_m3": 1.21, "anisotropy_energy_meV_per_magnetic_atom": 0.21, "easy_axis": "b", "hard_axis": "c", "direction_is_clear_of_the_k_point_error": true, "orbital_moments_μB": {"spins along b": {"V": 0.006, "Co": 0.077, "Pt1": 0.03, "Pt2": 0.02}, "spins along a": {"V": 0.031, "Co": 0.09, "Pt1": 0.033, "Pt2": 0.009}}}, "ground_state": {"method": "r²SCAN", "program": "dft", "energy_above_hull_meV_per_atom": 56, "magnetic_order": "antiferromagnetic"}, "notes_on_the_results": {"notes": ["Spin–orbit coupling is added to the collinear state by second variation. In r²SCAN the spin moments within atomic spheres are V ±1.63, Co ±1.88, Pt1 ±0.07, Pt2 ±0.04 μB. The magnetic atoms are taken to be those of V and Co.", "The easiest direction is b. Spins along a cost 0.212 meV per magnetic atom more, and along c, the hardest, 0.721. The barrier between the first two is K = 1.21 MJ/m³, to within about 0.08 from the k-points and how they are summed.", "In meV per magnetic atom, the energy along a less that along b is made of +0.214 from spin–orbit coupling in second variation with smearing, −0.002 from removing the smearing and +0.000 from the dipolar fields between the atoms (without a sample's shape). Half the change in each element's spin–orbit energy is V +0.036, Co −0.155, Pt +0.286. That splits what two elements cause together equally between them, and would add up to the first part if second order were exact.", "Orbital moments are means over a site's atoms, projected on orthogonalised (Löwdin) atomic orbitals, in second variation, and positive where parallel to the atom's spin.", "The dipolar part is summed over the spin density of the run without spin–orbit coupling. It leaves out each atom's field on itself, taking an atom to be all the points that lie nearest to it.", "In its projected form, r²SCAN sees the spin density only along the direction that is being tested, so a tilt of the spins away from that direction has no exchange field.", "The finest k-mesh has 8,748 points. The directions' energies are summed on it by tetrahedra, which have no smearing but converge more slowly with the k-mesh. The density, the spin and orbital moments and the elements' shares have a Gaussian smearing of 0.1 eV. The PAW data and the cutoff, of 627 eV, are the defaults of the DFT code."]}, "run_times": {"this_property": ["r²SCAN single point (12 atoms, 324 k-points, spin-polarised): 47 s on 8 vCPUs (Intel Xeon).", "NumPy and SciPy, dipolar sum over the spin density: 6 s on 8 vCPUs (Intel Xeon).", "r²SCAN single point with force-theorem magnetic anisotropy, continued from the converged state, 2 runs (12 atoms, 324 k-points, spin-polarised): 10 min (2,592-point k-mesh for the non-self-consistent bands) and 41 min (8,748-point k-mesh for the non-self-consistent bands) on 8 vCPUs (Intel Xeon).", "Together these used 6.9 vCPU-hours."]}}